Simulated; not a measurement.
{"formula": "NiSi3P4", "space_group": "I-42m", "property": "electric field gradients and quadrupole couplings", "method": {"name": "r²SCAN", "program": "our DFT code", "known_error": "In our tests on 74 crystals, 83 quadrupole couplings of various elements lay typically 10% from the measured ones, and within 25% four times in five, though small ones can be far off."}, "notes": ["The gradients are for atoms at rest. Vzz is the tensor's principal value of largest size. A coupling is the size of eQVzz/h, for the isotope's tabulated quadrupole moment Q (Stone, IAEA, INDC(NDS)-0833, 2021). A site's number counts its element's sites in the structure's order.", "The gradient at Ni is less sure than the known error says. In our repeats of gradients over 0.3 × 10²¹ V/m² that passed our other checks, our DFT code's and VASP's sizes differed by over a quarter at 17 of 48 sites of Ni and 12 of 44 of Ir, against 4% of all others."], "caution": "The crystal's structure or ground state is in some doubt; see the notes after the results.", "structure": {"cell": {"a": 5.17, "c": 10.368}, "sites": [["Ni", "2a", 0, 0, 0], ["Si", "2b", 0, 0, 0.5], ["Si", "4d", 0, 0.5, 0.25], ["P", "8i", 0.2412, 0.2412, 0.1186]], "relaxed_in": "r²SCAN", "starting_structure": "a measured one from the Crystallography Open Database"}, "values": {"sites": {"Ni": {"Vzz_1e21_V_per_m2": -0.32, "asymmetry": 0.0, "Vzz_axis": "along c", "isotope": "61Ni", "quadrupole_coupling_size_MHz": 1.27, "highest_NQR_line_MHz": 0.633}, "Si1": {"Vzz_1e21_V_per_m2": -0.33, "asymmetry": 0.0}, "Si2": {"Vzz_1e21_V_per_m2": 0.31, "asymmetry": 0.0}, "P": {"Vzz_1e21_V_per_m2": -6.75, "asymmetry": 0.1}}}, "ground_state": {"method": "r²SCAN", "program": "our DFT code", "energy_above_hull_meV_per_atom": 0, "magnetic_order": "none"}, "notes_on_the_results": {"notes": ["By Löwdin's projections, Ni's d orbitals hold 8.97 electrons, and dxy + dx²−y² − (dxz + dyz)/2 − dz² is −0.02, with z along the axis of Vzz. These counts move charge from anions to cations, so they compare only between sites with like neighbours, and to about 0.03 electron. A positive imbalance makes Vzz more positive, but uneven p orbitals, which aren't counted, often outweigh it.", "The remaining notes are on the crystal's structure and ground state.", "In r²SCAN, a gap as narrow as this crystal's is often half the real one, or less."]}, "run_times": {"this_property": ["Our DFT code, r²SCAN single point with electric field gradients (8 atoms, 245 k-points): 6 s on 4 vCPUs (AMD EPYC).", "Our DFT code, r²SCAN single point (8 atoms, 245 k-points): 8 s on 4 vCPUs (AMD EPYC).", "Together these used 56 vCPU-seconds."]}}